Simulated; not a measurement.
{"formula": "Mn2Au5", "space_group": "C2/m", "property": "surface energy and work function", "of": {"face": "(1 0 0)", "termination": "Au, with Au at 0.73 Å and Mn at 1.29 Å beneath it as cut"}, "method": {"name": "r²SCAN on a slab", "program": "dft", "known_error": "In our r²SCAN tests on four faces of Fe and Ni, work functions were 0.25 to 1.0 eV too low, and Fe's mean surface energy matched measurement; other magnets' are untested."}, "notes": ["The slab was started in the crystal's magnetic order, and no other was tried at the face.", "The surface stress is rough: in our test on one face of a metal, it went from 0.8 to 1.9 N/m with the mesh and the thickness.", "The moments are sizes, for each element's outermost atoms, however deep those lie. Each is within a sphere whose radius is about 0.4 of its atom's shortest bond, so a change in that bond at the face changes the value by that alone.", "The cut breaks 31.2 Au–Au (2.87 to 2.94 Å) and 23.4 Mn–Au (2.82 to 2.97 Å) bonds per nm², for the two new faces together.", "The slab is bare and stoichiometric. A learned potential (PET-OMat) chose its cut and starting positions, from which r²SCAN relaxed it. A reconstruction may have been missed, and no other thickness was tried.", "The values leave out spin–orbit coupling.", "The remaining notes are on the crystal's structure and ground state.", "r²SCAN can give a metal moments that are too large, or that the real one lacks, and can choose the wrong order."], "values": {"surface_energy_J_per_m2": 1.27, "work_function_eV": 4.58, "tensile_surface_stress_averaged_over_directions_N_per_m": 0.5, "outer_atoms_move_out_from_slab_middle_A": {"Au": -0.25}, "moment_within_spheres_of_topmost_atoms_μB": {"Mn": 4.35}, "their_moment_within_spheres_in_the_crystal_μB": {"Mn": 4.28}}, "structure": {"cell": {"a": 9.296, "b": 3.918, "c": 6.54, "beta": 97.92}, "sites": [["Mn", "4i", 0.4246, 0, 0.2836], ["Au", "2a", 0, 0, 0], ["Au", "4i", 0.1359, 0, 0.429], ["Au", "4i", 0.2842, 0, 0.8541]], "relaxed_in": "r²SCAN", "starting_structure": "a measured one from the Crystallography Open Database", "slab": {"atoms": 21, "thickness_A": 13.8, "surface_cell": {"a": 3.92, "b": 6.54, "gamma": 90.0}}}, "ground_state": {"method": "r²SCAN", "program": "dft", "energy_above_hull_meV_per_atom": 7, "magnetic_order": "antiferromagnetic"}, "run_times": {"this_property": ["The learned potential PET-OMat, first guess at the structure, which DFT may not use (7 atoms): 9 s on 4 vCPUs (Intel Xeon).", "The learned potential PET-OMat, screening and relaxations of candidate slabs, 3 runs (at most 96 atoms): from 34 s (1 face) to 1.7 min (17 faces) on 16 vCPUs, summing to 2.9 min.", "r²SCAN relaxation in a fixed cell, 4 runs (spin-polarised, cell with vacuum, 4 steps): from 40 s (14 atoms, 100 k-points) to 2.2 min (21 atoms, 60 k-points) on 16 vCPUs, summing to 7.0 min.", "r²SCAN single point, 8 runs (spin-polarised): from 38 s (14 atoms, 196 k-points, cell with vacuum) to 3.6 min (28 atoms, 88 k-points, cell with vacuum) on 16 vCPUs, summing to 15 min.", "Together these used 6.6 vCPU-hours.", "These runs were for 4 cuts of its faces together."]}}